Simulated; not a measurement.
{"formula": "Y5Sn2Bi2", "space_group": "Cmce", "property": "orbital make-up of the electronic states", "method": {"name": "r²SCAN+rVV10, with Löwdin's projections of the states", "program": "our DFT code", "known_error": "In our tests on 61 crystals, our DFT code and VASP agreed within 0.05 eV on a centre and 1 point on a share nine times in ten, but another choice of orbitals often changes a share by 10 to 60% of itself, and typically moves a centre by 0.1 eV, or by 0.3 for an early metal's d and 0.7 for a metal's p."}, "notes": ["Our DFT code projects the states on free atoms' orbitals, made orthogonal by Löwdin's method, and our own script averages over energy, so counts and shares are approximate.", "A shell's centre is the mean energy of the middle 80% of its filled states, over all its element's atoms, and its marks are the means around their 10% and 90% points. Its count includes its share of the bonds, so a formally empty shell has one too.", "Energies are from the Fermi level, and states are counted down to −17 eV. A shell may have gaps between its marks, so its centre is a mean and needn't be a level. Weight in a distant band can pull a mark far out, and the centre too.", "Densities of states are of both spins, and are converged to about 5%, except beside narrow peaks and in dips. Those at the Fermi level are averaged over about 0.1 eV, so beside a steep edge they take in its tail.", "The rest of the states lies in shells that aren't named, such as most elements' outer s, or in no orbital, as between the atoms. Most metals' empty p shells aren't projected on, so their neighbours' counts and shares take in part of that weight.", "The d shell of Y is wide enough to take in part of the neighbours' states, so its weight in the filled states and at the Fermi level can be too high.", "These states are calculated without spin–orbit coupling, which would split Bi 6p and Sn 5p."], "caution": "The crystal's structure or ground state is in some doubt; see the notes after the results.", "structure": {"cell": {"a": 15.496, "b": 8.191, "c": 8.211}, "sites": [["Y", "4a", 0, 0, 0], ["Y", "16g", 0.132, 0.1642, 0.3366], ["Sn", "8f", 0, 0.1378, 0.6371], ["Bi", "8d", 0.2039, 0, 0]], "relaxed_in": "r²SCAN+rVV10", "starting_structure": "a calculated one from the Open Quantum Materials Database"}, "values": {"filled_shells": {"Y 4d": {"electrons_per_atom": 2.0, "centre_eV": -2.21, "lower_mark_eV": null, "upper_mark_eV": -0.3}, "Sn 5s": {"electrons_per_atom": 1.3, "centre_eV": -7.76, "lower_mark_eV": -8.7, "upper_mark_eV": -5.7}, "Sn 5p": {"electrons_per_atom": 3.1, "centre_eV": -2.4, "lower_mark_eV": -4.3, "upper_mark_eV": -1.2}, "Bi 6s": {"electrons_per_atom": 1.6, "centre_eV": -11.31, "lower_mark_eV": -11.6, "upper_mark_eV": -10.5}, "Bi 6p": {"electrons_per_atom": 3.8, "centre_eV": -2.81, "lower_mark_eV": -4.2, "upper_mark_eV": -1.5}}, "states_at_the_fermi_level_per_eV_per_atom": 0.6, "mean_states_per_eV_per_atom_in_ranges_from_the_fermi_level": {"−1.5 to 0 eV": 0.37, "−0.3 to 0 eV": 0.46, "0 to 0.3 eV": 0.8, "0 to 1.5 eV": 0.71}, "shares_at_the_fermi_level_percent": {"Y 4d": 86, "Sn 5p": 4, "Bi 6p": 2, "the rest": 7}, "states_at_the_fermi_level_per_eV_per_atom_of_its_element": {"Y 4d": 0.93, "Sn 5s": 0.007, "Sn 5p": 0.098, "Bi 6s": 0.007, "Bi 6p": 0.051}}, "ground_state": {"method": "r²SCAN+rVV10", "program": "our DFT code", "energy_above_hull_meV_per_atom": 7, "magnetic_order": "ferromagnetic", "kind_of_order_is_decided_in_this_method": false}, "notes_on_the_results": {"notes": ["Part of Y 4d lies far down, among the s bands, which pull its lower mark down to −6.5 eV, so that isn't given as a value.", "Within 1.5 eV of the Fermi level the density of states, per eV and atom and averaged over about 0.1 eV, is highest (0.88) at +0.25 eV. Within 1.5 eV of the Fermi level it is lowest (0.078) at −0.95 eV.", "The remaining notes are on the crystal's structure and ground state.", "The magnetic order is undecided, since the lowest states are too close to rank with confidence. DFT often gives a metal weak moments that the real one lacks, so this one's may not be real."]}, "run_times": {"this_property": ["Our DFT code, r²SCAN+rVV10 single point with density of states (18 atoms, 5×5×5 k-mesh, 648-point k-mesh for the density of states, spin-polarised): 2.9 min on 16 vCPUs (AMD EPYC)."]}}